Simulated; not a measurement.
{"material": "amorphous Sc₀.₇Zr₀.₃O₁.₆₅ on GaN", "family": "amorphous insulators on GaN and silicon carbide", "design": {"channel": "GaN", "host": "Sc", "guest": "Zr", "share": 0.3, "nitrogen": 0}, "what": "one cell of amorphous Sc₀.₇Zr₀.₃O₁.₆₅", "formula": "Sc28Zr12O66", "method": "Quenched from the melt with the learned potential PET-MAD, which also gave the vibrations, and relaxed with its cell in r²SCAN (our DFT code). The gap with vibrations is from one snapshot, so its difference from the gap at rest is noisy. A gap is at Γ. It passes over one filled level for every 20 anions, and up to as many empty ones that are spread over fewer than ten atoms. The optical permittivity is from r²SCAN in VASP.", "check_against_measurements": {"summary": "Barriers for holes were compared with 18 photoemission values from three groups, mostly of simple oxides on GaN. A change of insulator within one group's values was 0.63 eV off, against 1.03 eV for predicting no change, but among the metal oxides alone it was hardly better than predicting no change. Barriers for electrons failed the same check (1.6 eV off, no better than no change), and oxynitrides, the interface's own dipole and the other properties are unchecked.", "properties": {"barrier for holes": {"bar": "missed, with an error in a change of 0.63 eV, where 0.5 was allowed and predicting no change gives 1.03", "least_change_taken_as_resolved": "0.65 eV"}}, "failed": {"barrier for electrons": "an error in a change of 1.63 eV, against a bar of 0.50 and 1.60 for predicting no change"}}, "known_limit": "Against 12 measured cases on GaN and SiC, ten of this method's conduction edges were within about 0.8 eV, as often high as low. MgO's was about 3 eV too low, and that of an oxide of Al and Ti 1.5 eV too high. So a change in the barrier for electrons between insulators was no better than predicting none.", "caveats": ["By our own rule, a cell is partly crystallised if its cations' strongest Bragg peak is over half a perfect crystal's. Glassy ones have 0.15 to 0.4 of it, and some lie between.", "The hybrid's gaps of these glasses can miss those of real films by about 2 eV either way. Silica's is 9.9 eV against a measured 8.9 (Afanas'ev and Stesmans, 2000), and MgO's barriers on GaN are 2.3 eV for holes and 0.1 for electrons, against a measured 1.2 and 2.8 (Supardan and colleagues, 2019)."], "quench_ps": 13.8, "partly_crystallised": false, "density_g_cm3": 4.173, "optical_permittivity_zz": 4.25, "gap_ev": {"r2scan": 4.28, "hse06": 5.391, "dielectric_dependent_pbe0": 6.016, "dielectric_dependent_pbe0_with_vibrations": 5.614}, "cations": {"Sc": {"anions_around": 6.036, "median_bond_angstrom": 2.116}, "Zr": {"anions_around": 6.167, "median_bond_angstrom": 2.103}}, "largest_force_left_ev_angstrom": 0.036, "structure_from_learned_potential": {"lattice_angstrom": [[11.14, 0.0, 0.0], [0.0, 11.14, 0.0], [0.0, 0.0, 11.14]], "sites_fractional": [["O", 0.2102, 0.5367, 0.4537], ["Sc", 0.0395, 0.1922, 0.3084], ["Sc", 0.2383, 0.5771, 0.2764], ["Zr", 0.1237, 0.7754, 0.691], ["Sc", 0.4733, 0.1116, 0.9962], ["Sc", 0.9358, 0.5084, 0.7585], ["O", 0.716, 0.7106, 0.1654], ["O", 0.5727, 0.8727, 0.6866], ["O", 0.4934, 0.7917, 0.2105], ["O", 0.3353, 0.1997, 0.9161], ["O", 0.9569, 0.1019, 0.472], ["O", 0.4307, 0.997, 0.8144], ["Zr", 0.0378, 0.2249, 0.8806], ["Zr", 0.7757, 0.1387, 0.0788], ["O", 0.8019, 0.9545, 0.0759], ["Zr", 0.4824, 0.8113, 0.8348], ["Sc", 0.8265, 0.0141, 0.3605], ["Sc", 0.838, 0.6707, 0.3082], ["Sc", 0.6237, 0.8511, 0.4952], ["Sc", 0.2813, 0.322, 0.0596], ["O", 0.8981, 0.8481, 0.3031], ["O", 0.4379, 0.191, 0.6455], ["O", 0.3217, 0.4409, 0.9214], ["O", 0.2435, 0.7633, 0.3023], ["O", 0.9546, 0.5366, 0.9548], ["Sc", 0.5911, 0.3952, 0.0195], ["Sc", 0.4144, 0.0098, 0.6217], ["O", 0.4509, 0.7765, 0.475], ["O", 0.1299, 0.6018, 0.1193], ["Zr", 0.8902, 0.0072, 0.6367], ["O", 0.6033, 0.0678, 0.1281], ["O", 0.6865, 0.6877, 0.4125], ["Zr", 0.0297, 0.543, 0.4826], ["O", 0.177, 0.2852, 0.7546], ["O", 0.3462, 0.4715, 0.6807], ["Sc", 0.1366, 0.0132, 0.509], ["O", 0.9018, 0.7595, 0.9814], ["Sc", 0.4677, 0.3944, 0.2644], ["Sc", 0.7248, 0.2705, 0.7762], ["O", 0.1205, 0.0679, 0.9603], ["O", 0.7287, 0.3136, 0.1178], ["O", 0.7779, 0.5511, 0.6907], ["O", 0.7833, 0.9283, 0.5194], ["Sc", 0.7969, 0.3801, 0.2799], ["Sc", 0.6706, 0.9967, 0.8062], ["O", 0.5482, 0.3539, 0.8326], ["O", 0.1656, 0.2013, 0.4631], ["O", 0.6925, 0.5156, 0.9251], ["O", 0.8964, 0.1295, 0.9481], ["Sc", 0.3098, 0.1567, 0.3576], ["O", 0.9982, 0.4123, 0.604], ["O", 0.8969, 0.3308, 0.8102], ["O", 0.0835, 0.8565, 0.8487], ["O", 0.8929, 0.1292, 0.2225], ["O", 0.6389, 0.4432, 0.351], ["O", 0.5399, 0.5105, 0.1409], ["O", 0.3417, 0.9848, 0.0272], ["Sc", 0.5627, 0.0924, 0.3053], ["O", 0.6617, 0.9347, 0.3118], ["Sc", 0.5679, 0.6375, 0.2677], ["Sc", 0.0174, 0.4603, 0.1144], ["O", 0.5456, 0.57, 0.5909], ["O", 0.6672, 0.3516, 0.621], ["O", 0.0152, 0.1238, 0.7099], ["Sc", 0.603, 0.2068, 0.5315], ["O", 0.6009, 0.8749, 0.9485], ["O", 0.0075, 0.6515, 0.6183], ["O", 0.3091, 0.0028, 0.4677], ["O", 0.3865, 0.0322, 0.2526], ["O", 0.2914, 0.4179, 0.2115], ["O", 0.1992, 0.1888, 0.2045], ["Sc", 0.077, 0.2589, 0.609], ["Zr", 0.3837, 0.6062, 0.5278], ["Sc", 0.3792, 0.8686, 0.3377], ["Zr", 0.2457, 0.9681, 0.8681], ["O", 0.3059, 0.7836, 0.8774], ["O", 0.0973, 0.328, 0.0154], ["O", 0.8567, 0.5131, 0.4185], ["O", 0.4868, 0.6329, 0.827], ["O", 0.124, 0.6194, 0.8149], ["O", 0.2852, 0.7018, 0.6503], ["O", 0.7241, 0.1197, 0.675], ["O", 0.9902, 0.3586, 0.2773], ["O", 0.6499, 0.146, 0.9111], ["Sc", 0.067, 0.6966, 0.9731], ["Sc", 0.9437, 0.9369, 0.9578], ["Sc", 0.7007, 0.5165, 0.5127], ["Zr", 0.6449, 0.8753, 0.1348], ["O", 0.4631, 0.2764, 0.1018], ["O", 0.0927, 0.8704, 0.0925], ["O", 0.7077, 0.177, 0.3804], ["O", 0.4658, 0.2431, 0.3774], ["O", 0.853, 0.527, 0.1768], ["O", 0.0279, 0.8899, 0.5824], ["Sc", 0.208, 0.0242, 0.1347], ["Sc", 0.6112, 0.5158, 0.7593], ["O", 0.5428, 0.0266, 0.4911], ["O", 0.8371, 0.9383, 0.7973], ["Sc", 0.8019, 0.6142, 0.0228], ["Zr", 0.3672, 0.3059, 0.7712], ["Zr", 0.3048, 0.584, 0.817], ["Zr", 0.0708, 0.8206, 0.2624], ["O", 0.4174, 0.5632, 0.3484], ["O", 0.2344, 0.9564, 0.6813], ["O", 0.1228, 0.9889, 0.3155], ["O", 0.027, 0.6523, 0.3312]]}, "structure_after_r2scan": {"lattice_angstrom": [[11.252, -0.081, -0.194], [-0.081, 11.09, -0.174], [-0.194, -0.174, 10.88]], "sites_fractional": [["O", 0.2192, 0.551, 0.4376], ["Sc", 0.0486, 0.204, 0.3165], ["Sc", 0.257, 0.5879, 0.2617], ["Zr", 0.1307, 0.7672, 0.6831], ["Sc", 0.4635, 0.1055, 0.9921], ["Sc", 0.9506, 0.5121, 0.7324], ["O", 0.7149, 0.7031, 0.1484], ["O", 0.5724, 0.8832, 0.6863], ["O", 0.5008, 0.7972, 0.2104], ["O", 0.3055, 0.184, 0.9068], ["O", 0.9514, 0.1136, 0.4953], ["O", 0.4278, 0.9957, 0.8229], ["Zr", 0.0486, 0.2198, 0.8827], ["Zr", 0.7696, 0.1457, 0.0783], ["O", 0.8064, 0.9648, 0.0741], ["Zr", 0.4785, 0.8067, 0.8285], ["Sc", 0.8273, 0.028, 0.3674], ["Sc", 0.8369, 0.6752, 0.2965], ["Sc", 0.6252, 0.8596, 0.4909], ["Sc", 0.2777, 0.3199, 0.0621], ["O", 0.8911, 0.8545, 0.2992], ["O", 0.4275, 0.1849, 0.6414], ["O", 0.3054, 0.4374, 0.924], ["O", 0.2425, 0.7767, 0.2987], ["O", 0.9598, 0.5285, 0.9448], ["Sc", 0.5803, 0.3754, 0.0121], ["Sc", 0.4153, 0.002, 0.6238], ["O", 0.4508, 0.783, 0.4822], ["O", 0.1435, 0.5941, 0.1079], ["Zr", 0.8967, 0.9967, 0.6484], ["O", 0.5978, 0.0627, 0.1239], ["O", 0.6873, 0.6969, 0.4072], ["Zr", 0.0383, 0.5277, 0.4479], ["O", 0.1606, 0.2993, 0.751], ["O", 0.3428, 0.4705, 0.6749], ["Sc", 0.1378, 0.0218, 0.5305], ["O", 0.9026, 0.7469, 0.9833], ["Sc", 0.4747, 0.3938, 0.2651], ["Sc", 0.7586, 0.2722, 0.7991], ["O", 0.1026, 0.0597, 0.9744], ["O", 0.706, 0.3062, 0.1371], ["O", 0.7839, 0.5599, 0.6923], ["O", 0.7866, 0.9295, 0.5208], ["Sc", 0.7945, 0.3785, 0.2869], ["Sc", 0.6717, 0.9996, 0.8106], ["O", 0.5082, 0.3569, 0.8365], ["O", 0.1625, 0.2086, 0.4793], ["O", 0.7137, 0.449, 0.9076], ["O", 0.8773, 0.178, 0.9397], ["Sc", 0.3132, 0.1644, 0.3803], ["O", 0.9881, 0.413, 0.5727], ["O", 0.9276, 0.3207, 0.7688], ["O", 0.0828, 0.8487, 0.8455], ["O", 0.8871, 0.1576, 0.2342], ["O", 0.6421, 0.45, 0.3495], ["O", 0.5369, 0.5046, 0.1273], ["O", 0.3316, 0.9847, 0.0345], ["Sc", 0.5602, 0.0993, 0.3039], ["O", 0.6666, 0.9456, 0.3115], ["Sc", 0.5717, 0.6371, 0.2544], ["Sc", 0.0207, 0.4629, 0.1161], ["O", 0.549, 0.5644, 0.5876], ["O", 0.669, 0.3474, 0.6473], ["O", 0.0432, 0.0975, 0.7195], ["Sc", 0.6068, 0.2049, 0.5474], ["O", 0.6019, 0.8719, 0.9454], ["O", 0.0209, 0.6418, 0.598], ["O", 0.3026, 0.0042, 0.4725], ["O", 0.3815, 0.0408, 0.2614], ["O", 0.2998, 0.4182, 0.2145], ["O", 0.2004, 0.193, 0.2185], ["Sc", 0.0408, 0.2554, 0.6134], ["Zr", 0.3876, 0.6087, 0.5269], ["Sc", 0.383, 0.875, 0.3404], ["Zr", 0.2382, 0.9705, 0.8721], ["O", 0.309, 0.781, 0.8839], ["O", 0.0953, 0.3227, 0.0294], ["O", 0.8532, 0.5268, 0.4083], ["O", 0.4939, 0.627, 0.834], ["O", 0.1276, 0.6148, 0.8064], ["O", 0.2988, 0.7039, 0.6562], ["O", 0.7351, 0.1179, 0.685], ["O", 0.0104, 0.3815, 0.2986], ["O", 0.6418, 0.1562, 0.9158], ["Sc", 0.0703, 0.6893, 0.9694], ["Sc", 0.9455, 0.9208, 0.9659], ["Sc", 0.7093, 0.5419, 0.5129], ["Zr", 0.6511, 0.875, 0.1331], ["O", 0.4545, 0.2664, 0.0993], ["O", 0.0882, 0.8643, 0.1], ["O", 0.7068, 0.1814, 0.3948], ["O", 0.4718, 0.2505, 0.3847], ["O", 0.8513, 0.5152, 0.1635], ["O", 0.0298, 0.8843, 0.5745], ["Sc", 0.2043, 0.0257, 0.1479], ["Sc", 0.6051, 0.4918, 0.7529], ["O", 0.5376, 0.0259, 0.486], ["O", 0.8374, 0.9366, 0.8083], ["Sc", 0.8037, 0.5913, 0.004], ["Zr", 0.3466, 0.3013, 0.7629], ["Zr", 0.3086, 0.5797, 0.8214], ["Zr", 0.0649, 0.8304, 0.2741], ["O", 0.4281, 0.572, 0.3421], ["O", 0.2392, 0.9438, 0.6824], ["O", 0.1071, 0.0045, 0.3253], ["O", 0.0215, 0.6553, 0.3124]]}, "run_times": ["r²SCAN and HSE06 on the channel's crystal in our DFT code (4 atoms): 11 s on 16 vCPUs (Intel Xeon).", "melt, quench and vibrations of the glass with PET-MAD, 6 runs (106 atoms): 1,448 to 1,593 s each on 4 vCPUs (AMD EPYC, Intel Xeon).", "r²SCAN relaxation of the glass in our DFT code, 6 runs (106 atoms): 140 to 406 s each on 16 vCPUs (AMD EPYC, Intel Xeon).", "levels of the glass in our DFT code, once with HSE06 and twice with dielectric-dependent PBE0, 6 runs (106 atoms): 230 to 471 s each on 16 vCPUs (AMD EPYC, Intel Xeon).", "melt and quench of the insulator on the channel with PET-MAD, 10 runs (283 atoms): 619 to 1,428 s each on 16 vCPUs (AMD EPYC, Intel Xeon).", "r²SCAN relaxation of the stack in our DFT code, 10 runs (373 atoms): 286 to 823 s each on 16 vCPUs (AMD EPYC, Intel Xeon)."]}